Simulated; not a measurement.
{"formula": "Ni4PtCu", "space_group": "Cmmm", "property": "magnetocrystalline anisotropy and orbital moments", "method": {"name": "r²SCAN with spin–orbit coupling, in the projected form, by second variation, summed by tetrahedra", "program": "dft", "known_error": "On 20 ferromagnetic metals in our tests, given their measured structures and orders, it had the measured easy direction for 16 and the anisotropy constant within a factor of two for 10, but another order can reverse its sign. r²SCAN has no unique form for spins that can tilt. On 60 random magnets with small cells, in the DFT code but with smearing, older PAW data and coarser k-meshes, the spin–orbit part in its multicollinear form, which we trust less, differed from the projected form's by a median of 21%, and had the other sign for 6. In the projected form, second variation came within 10% of self-consistent runs for 56 of the 58 of those that had both."}, "notes": ["The anisotropy field is 2K/M, the magnetic hardness is √(K/μ₀M²), and the bound on the energy product is for a coercivity as large as that field.", "With so heavy an element, second variation can be a third off a self-consistent result.", "The anisotropy is for 0 K, and includes the dipolar energy. We haven't tested the orbital moments against measurements.", "An element's sites are numbered as they come in the structure.", "The remaining notes are on the crystal's structure and ground state.", "r²SCAN can give a metal moments that are too large, or that the real one lacks, and can choose the wrong order."], "structure": {"cell": {"a": 3.602, "b": 10.775, "c": 3.58}, "sites": [["Ni", "4i", 0, 0.3274, 0], ["Ni", "4j", 0, 0.1734, 0.5], ["Pt", "2a", 0, 0, 0], ["Cu", "2c", 0.5, 0, 0.5]], "relaxed_in": "r²SCAN", "starting_structure": "a calculated one from the Alexandria database"}, "values": {"anisotropy_constant_MJ_per_m3": 0.51, "anisotropy_energy_meV_per_magnetic_atom": 0.055, "easy_axis": "c", "hard_axis": "b", "direction_is_clear_of_the_k_point_error": true, "anisotropy_field_T": 2.4, "magnetic_hardness_parameter": 1.52, "bound_on_the_energy_product_kJ_per_m3": 55, "spin_magnetisation_T": 0.53, "orbital_moments_μB": {"spins along c": {"Ni1": 0.03, "Ni2": 0.052, "Pt": 0.099, "Cu": -0.001}, "spins along a": {"Ni1": 0.051, "Ni2": 0.027, "Pt": 0.09, "Cu": -0.002}}}, "ground_state": {"method": "r²SCAN", "program": "dft", "energy_above_hull_meV_per_atom": 46, "magnetic_order": "ferromagnetic"}, "notes_on_the_results": {"notes": ["Spin–orbit coupling is added to the collinear state by second variation. In r²SCAN the spin moments within atomic spheres are Ni1 0.80, Ni2 0.80, Pt 0.22, Cu 0.03 μB.", "The easiest direction is c. Spins along a cost 0.055 meV per magnetic atom more, and along b, the hardest, 0.216. The barrier between the first two is K = 0.51 MJ/m³, to within about 0.09 from the k-points and how they are summed.", "In meV per magnetic atom, the energy along a less that along c is made of +0.053 from spin–orbit coupling in second variation with smearing, +0.002 from removing the smearing and +0.000 from the dipolar fields between the atoms (without a sample's shape). Half the change in each element's spin–orbit energy is Ni +0.038, Pt −0.005, Cu +0.014. That splits what two elements cause together equally between them, and would add up to the first part if second order were exact.", "Orbital moments are means over a site's atoms, projected on orthogonalised (Löwdin) atomic orbitals, in second variation, and positive where parallel to the atom's spin.", "The dipolar part is summed over the spin density of the run without spin–orbit coupling. It leaves out each atom's field on itself, taking an atom to be all the points that lie nearest to it.", "In its projected form, r²SCAN sees the spin density only along the direction that is being tested, so a tilt of the spins away from that direction has no exchange field.", "By the DFT code's own check, second variation's spin–orbit part may be off even in sign, through terms of higher order in the coupling or too coarse a k-mesh.", "The finest k-mesh has 17,820 points. The directions' energies are summed on it by tetrahedra, which have no smearing but converge more slowly with the k-mesh. The density, the spin and orbital moments and the elements' shares have a Gaussian smearing of 0.1 eV. The PAW data and the cutoff, of 627 eV, are the defaults of the DFT code."]}, "run_times": {"this_property": ["r²SCAN single point (6 atoms, 660 k-points, spin-polarised): 38 s on 4 vCPUs (Intel Xeon).", "NumPy and SciPy, dipolar sum over the spin density: 3 s on 4 vCPUs (Intel Xeon).", "r²SCAN single point with force-theorem magnetic anisotropy, continued from the converged state, 2 runs (6 atoms, 660 k-points, spin-polarised): 10 min (5,280-point k-mesh for the non-self-consistent bands) and 20 min (17,820-point k-mesh for the non-self-consistent bands) on 4 vCPUs (Intel Xeon).", "Together these used 2.0 vCPU-hours."]}}